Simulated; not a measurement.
{"formula": "HfGa2Al", "space_group": "I4/mmm", "property": "electric field gradients and quadrupole couplings", "method": {"name": "r²SCAN", "program": "dft", "known_error": "In our tests on 74 crystals, 83 quadrupole couplings of various elements lay typically 10% from the measured ones, and within 25% four times in five, though small ones can be far off."}, "notes": ["The gradients are for atoms at rest. Vzz is the tensor's principal value of largest size. A coupling is the size of eQVzz/h, for the isotope's tabulated quadrupole moment Q (Stone, IAEA, INDC(NDS)-0833, 2021).", "Spin–orbit coupling is left out, which can move the gradients at and beside Hf. In our tests it moved some heavy elements' by next to nothing, and Bi's in Bi₂Se₃ by over half."], "caution": "Some of these results are doubtful; see the notes after them.", "structure": {"cell": {"a": 3.896, "c": 8.805}, "sites": [["Hf", "2a", 0, 0, 0], ["Ga", "4d", 0, 0.5, 0.25], ["Al", "2b", 0, 0, 0.5]], "relaxed_in": "r²SCAN", "starting_structure": "a calculated one from the Open Quantum Materials Database"}, "values": {"sites": {"Hf": {"Vzz_1e21_V_per_m2": -6.77, "asymmetry": 0.0, "isotope": "177Hf", "quadrupole_coupling_size_MHz": 552, "highest_NQR_line_MHz": 118}, "Ga": {"Vzz_1e21_V_per_m2": -5.02, "asymmetry": 0.0, "isotope": "69Ga", "quadrupole_coupling_size_MHz": 20.8, "highest_NQR_line_MHz": 10.4}, "Al": {"Vzz_1e21_V_per_m2": 4.1, "asymmetry": 0.0, "Vzz_axis": "along c", "isotope": "27Al", "quadrupole_coupling_size_MHz": 14.5, "highest_NQR_line_MHz": 4.36}}}, "ground_state": {"method": "r²SCAN", "program": "dft", "energy_above_hull_meV_per_atom": 71, "magnetic_order": "none"}, "notes_on_the_results": {"notes": ["By Löwdin's projections, Al's p orbital along the axis of Vzz holds 0.49 electrons, and the two across it 0.71 each on average. These counts move charge from anions to cations, so they compare only between sites with like neighbours, and to about 0.03 electron. In our tests such counts followed large changes of a gradient, but not always those of about 10%.", "At Hf and Ga, a coarser mesh of k-points may change the gradient by up to a quarter, or by 0.04 × 10²¹ V/m² where it is small.", "The remaining notes are on the crystal's structure and ground state.", "The crystal lies 71 meV per atom above another structure of this formula, one built by analogy with a form of ZrGa₂Al, in space group I-4m2."]}, "run_times": {"this_property": ["r²SCAN single point with electric field gradients (4 atoms, 16,000 k-points): 53 s on 16 vCPUs (Intel Xeon).", "r²SCAN single point with electric field gradients (4 atoms, 6,615 k-points): 34 s on 4 vCPUs (Intel Xeon).", "r²SCAN single point (4 atoms, 3,200 k-points): 20 s on 4 vCPUs (Intel Xeon).", "Together these used 18 vCPU-minutes."]}}